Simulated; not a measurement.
{"series": "Permittivity and gap: perovskite BaTiO₃ with 1 M for Ba and 1 K for Ba in 8 formula units, in the lowest arrangement found, stress-free", "what_changes": "M", "about": "These values are gathered from the members' own records, and the series may have further members that aren't given here. A pair of members is compared in the methods that have both. The methods disagree on it if two put it in opposite orders, each by more than any stated margin, and it's otherwise too close to tell if one is within that margin. Signs are counted likewise. A percentage is null where the mean size is within the margin. Agreement between methods doesn't show that they're right.", "quantities": [{"quantity": "1000 over the mean static permittivity", "methods_and_checks": ["DFT in VASP at 0 K, in small ordered cells, from structures that the learned potential PET-MAD proposed. Each functional has its own relaxations. A ferroelectric cell's permittivity is that of one frozen domain. So a dopant or strain that makes it more polar can lower it here, and yet raise it at room temperature, by bringing the Curie point nearer. No such permittivity has a check against measurements. Of the checks against measurements that bear on such cells, r²SCAN+rVV10 passed 2 and missed 3, as the members' records say. It missed the check of changes with doping and alloying. A doped cell is one arrangement in one shape of cell, either of which can decide the sign of a change."], "members": [{"member": "Bi", "note": "By formal charges, its ions' shifts give a polarisation in µC/cm² of 35.2 in r²SCAN+rVV10, 34.8 in PBEsol and 28.8 in the LDA. Its own record lists a doubt.", "r²SCAN+rVV10": 3.0, "PBEsol": 2.7, "LDA": 3.5}, {"member": "La", "note": "By formal charges, its ions' shifts give a polarisation in µC/cm² of 21.4 in r²SCAN+rVV10, 21.4 in PBEsol and 15.1 in the LDA. Its own record lists a doubt.", "r²SCAN+rVV10": 13.2, "PBEsol": 11.6, "LDA": 6.2}], "agreement": {"margin": 0.3, "all methods": {"on_each_member's_sign": {"agree": 2, "disagree": 0}, "on_each_pair's_order": {"agree": 1, "disagree": 0}}, "PBEsol against r²SCAN+rVV10": {"on_each_member's_sign": {"agree": 2, "disagree": 0}, "on_each_pair's_order": {"agree": 1, "disagree": 0}, "mean_difference": -0.95, "mean_absolute_difference_as_percent_of_the_mean_size": 11.7, "mean_absolute_difference_in_changes_between_members_as_percent_of_their_mean_size": 12.7}, "LDA against r²SCAN+rVV10": {"on_each_member's_sign": {"agree": 2, "disagree": 0}, "on_each_pair's_order": {"agree": 1, "disagree": 0}, "mean_difference": -3.25, "mean_absolute_difference_as_percent_of_the_mean_size": 46.3, "mean_absolute_difference_in_changes_between_members_as_percent_of_their_mean_size": 73.5}}}, {"quantity": "the permittivity between fields of ±1 MV/cm along the most polarisable axis", "methods_and_checks": ["DFT in VASP at 0 K, in small ordered cells, from structures that the learned potential PET-MAD proposed. Each functional has its own relaxations. Of the checks against measurements that bear on such cells, r²SCAN+rVV10 passed none and missed 1, as the members' records say. A doped cell is one arrangement in one shape of cell, either of which can decide the sign of a change."], "members": [{"member": "Bi", "note": "Its own record lists a doubt.", "r²SCAN+rVV10": 134.0, "PBEsol": 142.0, "LDA": 157.0}, {"member": "La", "note": "The field switches it in every functional. Its own record lists a doubt.", "r²SCAN+rVV10": 280.0, "PBEsol": 280.0, "LDA": 253.0}], "agreement": {"margin": 7.6, "all methods": {"on_each_member's_sign": {"agree": 2, "disagree": 0}, "on_each_pair's_order": {"agree": 1, "disagree": 0}}, "PBEsol against r²SCAN+rVV10": {"on_each_member's_sign": {"agree": 2, "disagree": 0}, "on_each_pair's_order": {"agree": 1, "disagree": 0}, "mean_difference": 4.0, "mean_absolute_difference_as_percent_of_the_mean_size": 1.9, "mean_absolute_difference_in_changes_between_members_as_percent_of_their_mean_size": 5.5}, "LDA against r²SCAN+rVV10": {"on_each_member's_sign": {"agree": 2, "disagree": 0}, "on_each_pair's_order": {"agree": 1, "disagree": 0}, "mean_difference": -2.0, "mean_absolute_difference_as_percent_of_the_mean_size": 12.1, "mean_absolute_difference_in_changes_between_members_as_percent_of_their_mean_size": 34.2}}}, {"quantity": "the gap, in eV", "methods_and_checks": ["DFT in VASP at 0 K, in small ordered cells, from structures that the learned potential PET-MAD proposed. Each functional has its own relaxations, but for the hybrids and any G₀W₀, which are on the r²SCAN+rVV10 structures. Of the checks against measurements that bear on such cells, HSE06 passed 1 and missed none, as the members' records say. A doped cell is one arrangement in one shape of cell, either of which can decide the sign of a change."], "members": [{"member": "Bi", "note": "Its own record lists a doubt.", "r²SCAN+rVV10": 2.18, "PBEsol": 1.83, "LDA": 1.82, "HSE06": 3.35, "dielectric-dependent hybrid": 3.33}, {"member": "La", "note": "Its own record lists a doubt.", "r²SCAN+rVV10": 2.65, "PBEsol": 2.22, "LDA": 2.06, "HSE06": 3.76, "dielectric-dependent hybrid": 3.73}], "agreement": {"margin": 0.02, "all methods": {"on_each_member's_sign": {"agree": 2, "disagree": 0}, "on_each_pair's_order": {"agree": 1, "disagree": 0}}, "PBEsol against r²SCAN+rVV10": {"on_each_member's_sign": {"agree": 2, "disagree": 0}, "on_each_pair's_order": {"agree": 1, "disagree": 0}, "mean_difference": -0.39, "mean_absolute_difference_as_percent_of_the_mean_size": 16.1, "mean_absolute_difference_in_changes_between_members_as_percent_of_their_mean_size": 17.0}, "LDA against r²SCAN+rVV10": {"on_each_member's_sign": {"agree": 2, "disagree": 0}, "on_each_pair's_order": {"agree": 1, "disagree": 0}, "mean_difference": -0.475, "mean_absolute_difference_as_percent_of_the_mean_size": 19.7, "mean_absolute_difference_in_changes_between_members_as_percent_of_their_mean_size": 48.9}, "HSE06 against r²SCAN+rVV10": {"on_each_member's_sign": {"agree": 2, "disagree": 0}, "on_each_pair's_order": {"agree": 1, "disagree": 0}, "mean_difference": 1.14, "mean_absolute_difference_as_percent_of_the_mean_size": 47.2, "mean_absolute_difference_in_changes_between_members_as_percent_of_their_mean_size": 12.8}, "dielectric-dependent hybrid against r²SCAN+rVV10": {"on_each_member's_sign": {"agree": 2, "disagree": 0}, "on_each_pair's_order": {"agree": 1, "disagree": 0}, "mean_difference": 1.11, "mean_absolute_difference_as_percent_of_the_mean_size": 46.2, "mean_absolute_difference_in_changes_between_members_as_percent_of_their_mean_size": 14.9}}}]}